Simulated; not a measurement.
{"formula": "CuS3I", "space_group": "P1", "property": "relaxed structure and formation energy", "method": {"name": "r²SCAN+rVV10", "program": "dft", "known_error": "On layered crystals in our tests, it missed measured formation enthalpies by 0.08 eV per atom and volumes by 1.9% on average. Its competing phases and elements may have used any of our builds. Put on one zero, their energies agreed within 0.13 meV per atom in nine of ten, but about one magnetic run in fifty ended in another state."}, "notes": ["A learned potential took the relaxation's first steps, and DFT finished it. No distortion of lower symmetry was looked for, except any that an order of spins or orbitals brings, so the crystal may be unstable against one.", "The values with spin–orbit coupling rest on a further run, with no atom moved. All the others leave it out.", "The hull is built from a list of measured and predicted phases of these elements, in the same method. Most of those were relaxed by a learned potential and then loosely by DFT, which in a few left the potential's cell as it was.", "In our tests the cohesive energies of 22 transition metals missed by 0.4 eV per atom on average, and a compound carries its elements' errors in proportion.", "A label such as S1 counts that element's sites, in the structure's order.", "The formation energy is relative to fcc Cu, orthorhombic S₈ and solid I₂.", "Our list of phases has no other structure of this formula, so none was compared.", "r²SCAN binds monovalent Cu in halides too weakly against divalent Cu and the metal, by 0.3 to 0.5 eV for each Cu atom in our tests against measurement. So it makes the real CuCl, CuBr and CuI unstable, and halides with less Cu too stable.", "r²SCAN+rVV10 puts Cu's and Ag's filled d levels too high, so such a compound's gap is typically 0.6 to 1.1 eV too narrow, and can close."], "values": {"formation_energy_eV_per_atom": -0.05, "energy_above_hull_meV_per_atom": 79, "cohesive_energy_eV_per_atom": 3.01, "band_gap_eV": 1.55, "gap_is_direct": false, "least_direct_gap_eV": 1.82, "density_g_per_cm3": 3.71, "volume_Å3_per_atom": 25.65, "magnetic_order": "none", "formation_energy_with_spin_orbit_eV_per_atom": -0.045, "band_gap_with_spin_orbit_eV": 1.48, "least_direct_gap_with_spin_orbit_eV": 1.75, "dimensions_of_bonding": 2, "is_polar": true, "nearest_neighbours_Å": {"S–S": 2.04, "Cu–S": 2.23, "Cu–I": 2.57}, "neighbours": {"Cu": "2 S at 2.23 and 2.31 Å (107° apart) and 2 I at 2.57 and 2.64 Å [CuS₂I₂, with angles of 89 to 131°]", "S1": "2 S at 2.04 and 2.14 Å and 1 Cu at 2.31 Å", "S2": "2 S at 2.04 and 2.09 Å (104° apart)", "S3": "2 S at 2.09 and 2.14 Å and 1 Cu at 2.23 Å", "I": "2 Cu at 2.57 and 2.64 Å (113° apart)"}, "lowest_mixture_of_other_formulas": [{"formula": "CuS2", "space_group": "Pnnm", "share_of_atoms": 0.6, "formation_energy_eV_per_atom": -0.214, "structure_is_from": "the Materials Project"}, {"formula": "I2", "share_of_atoms": 0.2}, {"formula": "S", "share_of_atoms": 0.2}], "energy_above_that_mixture_meV_per_atom": 79}, "structure": {"cell": {"a": 4.341, "b": 5.145, "c": 6.299, "alpha": 87.62, "beta": 75.12, "gamma": 70.79}, "sites": [["Cu", "1a", 0, 0, 0], ["S", "1a", 0.1983, 0.566, 0.1309], ["S", "1a", 0.4187, 0.5902, 0.3754], ["S", "1a", 0.9061, 0.3066, 0.2697], ["I", "1a", 0.6193, 0.9432, 0.7662]], "relaxed_in": "r²SCAN+rVV10", "before_relaxation": {"source": "a calculated one from the Alexandria database", "space_group": "P1", "cell": {"a": 4.378, "b": 5.291, "c": 6.805, "alpha": 88.48, "beta": 75.14, "gamma": 71.94}, "sites": [["Cu", "1a", 0, 0, 0], ["S", "1a", 0.1867, 0.5747, 0.131], ["S", "1a", 0.416, 0.578, 0.3573], ["S", "1a", 0.8964, 0.3127, 0.2505], ["I", "1a", 0.614, 0.9437, 0.7859]]}}, "notes_on_the_results": {"notes": ["Through its 2 S and 2 I, Cu shares corners with 2 Cu (Cu–I–Cu 113°).", "The strongest bonds, judged by their lengths, form layers, and the shortest contact between those is S–I at 3.55 Å.", "No moments survive from a start with parallel spins.", "The band gap is indirect, from the zone-boundary point k = (0, 0.5, 0) to a point near k = (0.5, 0.27, 0.19). The least direct gap lies at a point near k = (0.43, 0.46, 0.27). Here k is in the reciprocal axes of the conventional cell."]}, "run_times": {"relaxation_and_ground_state": ["The learned potential PET-MAD, first guess at the structure, which DFT may not use (5 atoms): 17 s on 4 vCPUs (AMD EPYC).", "r²SCAN+rVV10 single point, 2 runs (5 atoms): 5 s (60 k-points) and 12 s (75 k-points, spin-polarised) on 4 vCPUs (Intel Xeon).", "r²SCAN+rVV10 relaxation (5 atoms, 75 k-points, 9 steps): 30 s on 4 vCPUs (Intel Xeon).", "r²SCAN+rVV10 relaxation (5 atoms, 315 k-points, 5 steps): 18 s on 16 vCPUs (Intel Xeon).", "r²SCAN+rVV10 single point with band energies (5 atoms, 80 k-points, bands at 246 k-points): 7 s on 16 vCPUs (Intel Xeon).", "r²SCAN+rVV10 single point with band energies, 2 runs (5 atoms, 80 k-points): 7 s (bands at 15 k-points) and 12 s (bands at 82 k-points) on 4 vCPUs (Intel Xeon).", "r²SCAN+rVV10+SOC single point with band energies (5 atoms, 60 k-points, bands at 15 k-points): 6 s on 16 vCPUs (Intel Xeon).", "Together these used 14 vCPU-minutes."]}}